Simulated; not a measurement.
{"formula": "BaYPdS3", "space_group": "Cmcm", "property": "relaxed structure and formation energy", "method": {"name": "r²SCAN", "program": "dft", "known_error": "On compounds other than oxides and halides in our tests, it missed measured formation enthalpies by 0.06 eV per atom and volumes by 1.6% on average. Its competing phases and elements may have used any of our builds. Put on one zero, their energies agreed within 0.13 meV per atom in nine of ten, but about one magnetic run in fifty ended in another state."}, "notes": ["A learned potential took the relaxation's first steps, and DFT finished it. No distortion of lower symmetry was looked for, except any that an order of spins or orbitals brings, so the crystal may be unstable against one.", "The hull is built from a list of measured and predicted phases of these elements, in the same method. Most of those were relaxed by a learned potential and then loosely by DFT, which in a few left the potential's cell as it was.", "In our tests the cohesive energies of 22 transition metals missed by 0.4 eV per atom on average, and a compound carries its elements' errors in proportion.", "The states at the Fermi level are averaged over about 0.1 eV.", "A label such as S1 counts that element's sites, in the structure's order.", "Our list of phases has no other structure of this formula, so none was compared."], "values": {"formation_energy_eV_per_atom": -1.85, "energy_above_hull_meV_per_atom": 90, "cohesive_energy_eV_per_atom": 5.04, "band_gap_eV": 0.0, "states_at_fermi_level_per_eV_per_atom": 0.61, "unenhanced_sommerfeld_coefficient_mJ_per_K2_per_mol_of_atoms": 1.44, "density_g_per_cm3": 5.04, "volume_Å3_per_atom": 23.54, "magnetic_order": "none", "dimensions_of_bonding": 3, "is_polar": false, "nearest_neighbours_Å": {"Pd–S": 2.39, "Y–S": 2.76, "Ba–S": 3.14}, "neighbours": {"Ba": "8 S (2 at 3.14, 4 at 3.23 and 2 at 3.54 Å)", "Y": "6 S (2 at 2.76 and 4 at 2.79 Å) and 4 Pd at 3.26 Å [YS₆ octahedron]", "Pd": "4 S (2 at 2.39 and 2 at 2.49 Å) and 4 Y at 3.26 Å [PdS₄ tetrahedron, angles 104 to 113°]", "S1": "2 Pd at 2.39 Å (113° apart), 2 Y at 2.76 Å and 2 Ba at 3.14 Å", "S2": "1 Pd at 2.49 Å, 2 Y at 2.79 Å and 3 Ba (2 at 3.23 and 1 at 3.54 Å)"}, "shortest_distances_of_other_pairs_Å": {"Ba–Pd": 3.74, "Ba–Ba": 3.98, "Y–Y": 3.98, "Pd–Pd": 3.98}, "lowest_mixture_of_other_formulas": [{"formula": "BaY2S4", "space_group": "Pnma", "share_of_atoms": 0.583, "formation_energy_eV_per_atom": -2.488, "structure_is_from": "the Materials Project"}, {"formula": "Pd16S7", "space_group": "I-43m", "share_of_atoms": 0.213, "formation_energy_eV_per_atom": -0.315, "structure_is_from": "the Materials Project"}, {"formula": "BaS", "space_group": "Fm-3m", "share_of_atoms": 0.167, "formation_energy_eV_per_atom": -2.428, "structure_is_from": "the Materials Project"}, {"formula": "PdS", "space_group": "P4_2/m", "share_of_atoms": 0.037, "formation_energy_eV_per_atom": -0.467, "structure_is_from": "the Materials Project"}], "energy_above_that_mixture_meV_per_atom": 90}, "structure": {"cell": {"a": 3.982, "b": 13.835, "c": 10.255}, "sites": [["Ba", "4c", 0, 0.2518, 0.25], ["Y", "4a", 0, 0, 0], ["Pd", "4c", 0, 0.5226, 0.25], ["S", "4c", 0, 0.9269, 0.25], ["S", "8f", 0, 0.366, 0.559]], "relaxed_in": "r²SCAN", "before_relaxation": {"source": "a calculated one from the Open Quantum Materials Database", "space_group": "Cmcm", "cell": {"a": 3.998, "b": 13.889, "c": 10.256}, "sites": [["Ba", "4c", 0, 0.2524, 0.25], ["Y", "4a", 0, 0, 0], ["Pd", "4c", 0, 0.5247, 0.25], ["S", "4c", 0, 0.9275, 0.25], ["S", "8f", 0, 0.3652, 0.5585]]}}, "notes_on_the_results": {"notes": ["Through its 8 S, Ba shares faces with 2 Ba, edges with 4 Ba, 6 Y and 3 Pd, and corners with 4 Y and 4 Pd. Through its 6 S, Y shares edges with 6 Ba, 2 Y and 4 Pd, and corners with 4 Ba and 2 Y (Y–S–Y 137°). Through its 4 S, Pd shares edges with 3 Ba and 4 Y, and corners with 4 Ba and 2 Pd (Pd–S–Pd 113°).", "The formation energy is relative to bcc Ba, hcp Y (ferromagnetic in r²SCAN, unlike the real metal; the moments lower that metal by about 40 meV per Y atom), fcc Pd (ferromagnetic in r²SCAN, unlike the real metal; the moments lower that metal by about 10 meV per Pd atom) and orthorhombic S₈.", "No lower state came from starting with parallel or opposed spins. The first, coarse run had moments, which died in the relaxation."]}, "run_times": {"relaxation_and_ground_state": ["The learned potential PET-MAD, first guess at the structure, which DFT may not use (12 atoms): 16 s on 4 vCPUs (AMD EPYC).", "r²SCAN single point, 7 runs (12 atoms): from 13 s (120 k-points, light settings) to 34 s (120 k-points, spin-polarised, light settings) on 4 vCPUs (AMD EPYC), summing to 2.5 min.", "r²SCAN single point, 5 runs: from 10 s (12 atoms, 320 k-points) to 23 s (24 atoms, 72 k-points, spin-polarised, light settings) on 16 vCPUs (AMD EPYC), summing to 90 s.", "r²SCAN relaxation, 2 runs (12 atoms, 144 k-points, spin-polarised, 5 steps): 26 to 29 s each on 16 vCPUs (AMD EPYC).", "r²SCAN single point with band energies (12 atoms, 160 k-points, bands at 160 k-points): 14 s on 16 vCPUs (AMD EPYC).", "Together these used 53 vCPU-minutes."]}}